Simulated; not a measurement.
{"formula": "YbCuBi", "space_group": "P6_3mc", "property": "electric field gradients and quadrupole couplings", "method": {"name": "r²SCAN", "program": "dft", "known_error": "In our tests on 74 crystals, 83 quadrupole couplings of various elements lay typically 10% from the measured ones, and within 25% four times in five, though small ones can be far off."}, "notes": ["The gradients are for atoms at rest. Vzz is the tensor's principal value of largest size. A coupling is the size of eQVzz/h, for the isotope's tabulated quadrupole moment Q (Stone, IAEA, INDC(NDS)-0833, 2021, and for Bi arXiv:2503.19488). The gradients are calculated with harder PAW data than usual, which can change the gradients at elements other than Bi by about a tenth.", "Spin–orbit coupling is left out, which can move the gradients at and beside Yb and Bi. In our tests it moved some heavy elements' by next to nothing, and Bi's in Bi₂Se₃ by over half.", "The remaining notes are on the crystal's structure and ground state.", "r²SCAN binds trivalent Yb too weakly, by about 0.6 eV for each Yb atom beyond its usual error, and divalent YbCl₂ by 0.4, in our tests against measurement."], "caution": "Some of these results are doubtful; see the notes after them.", "structure": {"cell": {"a": 4.609, "c": 7.54}, "sites": [["Yb", "2a", 0, 0, 0], ["Cu", "2b", "1/3", "2/3", 0.1768], ["Bi", "2b", "1/3", "2/3", 0.7681]], "relaxed_in": "r²SCAN", "starting_structure": "a calculated one from the Materials Project"}, "values": {"sites": {"Yb": {"Vzz_1e21_V_per_m2": null}, "Cu": {"Vzz_1e21_V_per_m2": 0.73, "asymmetry": 0.0, "isotope": "63Cu", "quadrupole_coupling_size_MHz": 3.9, "highest_NQR_line_MHz": 1.95}, "Bi": {"Vzz_1e21_V_per_m2": 3.25, "asymmetry": 0.0, "Vzz_axis": "along c", "isotope": "209Bi", "quadrupole_coupling_size_MHz": 33.2, "highest_NQR_line_MHz": 5.53}}}, "ground_state": {"method": "r²SCAN", "program": "dft", "energy_above_hull_meV_per_atom": 58, "magnetic_order": "none"}, "notes_on_the_results": {"notes": ["In 10²¹ V/m², Vzz comes out as +1.41 (asymmetry 0.00) at Yb. That isn't given as a value, since the f shell may be partly filled, and this calculation can't be relied on for which of its orbitals are filled.", "By Löwdin's projections, Bi's p orbital along the axis of Vzz holds 1.26 electrons, and the two across it 1.27 each on average. These counts move charge from anions to cations, so they compare only between sites with like neighbours, and to about 0.03 electron. In our tests an imbalance of under 0.2 electron followed the gradient poorly.", "At Cu, a coarser mesh of k-points may change the gradient by up to a quarter, or by 0.04 × 10²¹ V/m² where it is small.", "The remaining notes are on the crystal's structure and ground state.", "Learned potentials relaxed some other structures of this formula and put them higher, and DFT didn't calculate them, so one may still be lower.", "r²SCAN puts ytterbium's filled 4f states too high, which often closes a gap. In that functional the crystal's electrons nearly fill whole bands, so the real one may well be a semiconductor.", "Spin–orbit coupling takes the ground state's density of states at the Fermi level from 0.18 to 1.28 per eV per atom. So large a change may come from a sharp peak, and is then unreliable."]}, "run_times": {"this_property": ["r²SCAN single point with electric field gradients (6 atoms, 3,564 k-points, 800 eV cutoff): 56 s on 16 vCPUs (AMD EPYC).", "r²SCAN single point with electric field gradients (6 atoms, 1,764 k-points, 800 eV cutoff): 86 s on 4 vCPUs (AMD EPYC).", "r²SCAN single point (6 atoms, 847 k-points): 34 s on 4 vCPUs (AMD EPYC).", "Together these used 23 vCPU-minutes."]}}